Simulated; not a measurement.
{"formula": "CuInO2", "space_group": "R-3m", "property": "relaxed structure and ground state", "method": {"name": "rev-vdW-DF2", "program": "VASP 6.6.1", "in_general": "The crystal is relaxed with density functional theory in VASP, a plane-wave PAW code, using rev-vdW-DF2, a nonlocal van der Waals functional, with spin. DFT starts from a learned potential's guess (PET-MAD or PET-OMat) where that lies near the starting structure, and from the starting structure too where the guess goes far. A few collinear magnetic orders are tried wherever a moment survives, and the relaxation keeps the starting symmetry unless such an order lowers it. All this is at 0 K, for perfectly ordered crystals, without zero-point energy, spin–orbit coupling or a Hubbard U. VASP gives the energies, forces and stresses, and our own optimiser moves the atoms and the cell, with the stress corrected for the finite cutoff."}, "structure": {"cell": {"a": 3.329, "c": 17.442}, "sites": [["Cu", "3a", 0, 0, 0], ["In", "3b", 0, 0, 0.5], ["O", "6c", 0, 0, 0.1055]], "relaxed_in": "rev-vdW-DF2", "starting_structure": "a measured one from the Crystallography Open Database", "before_relaxation": {"space_group": "R-3m", "cell": {"a": 3.292, "c": 17.388}, "sites": [["Cu", "3a", 0, 0, 0], ["In", "3b", 0, 0, 0.5], ["O", "6c", 0, 0, 0.1061]]}}, "values": {"volume_Å3_per_atom": 13.95, "density_g_per_cm3": 6.26, "formation_energy_eV_per_atom": -1.241, "band_gap_eV": 0.35, "least_direct_gap_eV": 0.69, "magnetic_order": "none"}, "measured": ["Measured at an unlisted temperature: a = 3.292 Å and c = 17.388 Å (Shimode et al., Journal of Solid State Chemistry 151, 16, 2000; COD 1521924). The relaxed volume is 2.6% larger. In the measured cell, the relaxed fractional coordinates put every atom within 0.01 Å of its measured place."], "notes_on_the_results": {"notes": ["Relaxed CuInO₂: space group R-3m, 4 atoms in the primitive cell, 13.95 Å³ per atom, 6.26 g/cm³", "Neighbours: Cu has 2 O at 1.84 Å (180° apart). In has 6 O at 2.20 Å [InO₆ octahedron, angles 82 to 98°]. O has 1 Cu at 1.84 Å and 3 In at 2.20 Å. The shortest Cu–Cu distance is 3.33 Å, In–In 3.33 Å and Cu–In 3.48 Å.", "Formation energy: −1.241 eV per atom, from fcc Cu (space group Fm-3m), tetragonal In (space group I4/mmm) and O₂ molecules.", "Magnetism: no moments. No lower state came from starting with parallel or opposed spins.", "Band gap (rev-vdW-DF2): 0.35 eV, indirect, from a point near k = (0.31, 0.31, 1.5) to Γ. The least direct gap is 0.69 eV, at Γ. Here k is in the reciprocal axes of the conventional cell."]}, "run_times": {"this_calculation": ["VASP, rev-vdW-DF2 single point, 6 runs: from 16 s (4 atoms, 196 k-points, light settings) to 53 s (8 atoms, 100 k-points, spin-polarised, light settings) on 16 vCPUs, summing to 2.6 min.", "The learned potential PET-OMat, finite-difference Hessian to precondition DFT's relaxation (4 atoms): 8 s on 4 vCPUs (AMD EPYC).", "VASP, rev-vdW-DF2 relaxation (4 atoms, 196 k-points, 3 steps): 41 s on 16 vCPUs (AMD EPYC).", "VASP, rev-vdW-DF2 single point with band energies (4 atoms, 400 k-points, bands at 241 k-points): 60 s on 16 vCPUs (AMD EPYC).", "Together these used 69 vCPU-minutes."]}}